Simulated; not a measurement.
{"property": "capture of carriers at a defect's level", "host": "rutile SnO₂", "formula": "SnO2", "space_group": "P4_2/mnm", "defect": "N on a site of O", "symbol": "N_O", "level": "(0/-1)", "series": ["Capture at the levels of N_O in rutile SnO₂", "Capture at the (0/-1) level of N_O in rutile SnO₂, alone and with a neighbouring defect", "Capture at the (0/-1) level of defects on a site of O in rutile SnO₂", "Capture at the (0/-1) level of N on an anion's site, in several hosts"], "method": "Every value is calculated by DFT, and not measured, in our plane-wave PAW DFT code. Each is under its method's name: the screened hybrid HSE06; DD-r²SCAN, which is r²SCAN with a share of 1/ε∞ = 0.243 of unscreened exact exchange; the middle-range hybrid HISS; or plain r²SCAN, whose gap is too narrow. The cell has 120 sites, on r²SCAN's lattice, with one mean-value k-point and smooth cutoffs centred on 510 eV (HSE06 and HISS) and 540 eV (DD-r²SCAN and r²SCAN). Each charge's start came from a search of many sites, shapes and spins in r²SCAN and HSE06, on an earlier build. HSE06 relaxed those starts. To find two states that a downhill path joins, one charge's structure is then given the other charge and relaxed. Each method relaxed both states at those spins, and followed each along the line through the minima, with closed shells kept unpolarised. Lower electronic states were searched for at both minima's structures, and not at the other points. The points take a looser SCF tolerance than the default, which moved a test's energy by under 0.2 meV. Where the carrier leaves its orbital on the defect, the difference of the two curves is extended as a straight line. Levels have Kumagai and Oba's correction (Phys. Rev. B 89, 195205), and count from that method's own band edges. The ions beyond the cell are added, as a second vibration that a point charge displaces, to the relaxation energies, Huang–Rhys factors, light, barriers and cross-sections. Cross-sections follow Alkauskas, Yan and Van de Walle (Phys. Rev. B 90, 075202), on each method's anharmonic curves. All take HSE06's electron–phonon coupling with the bands within 26 meV of the edge, uncorrected for the cell's charge, and a point charge's Sommerfeld factor at HSE06's harmonic mean mass. That analysis is by our own code. There is no spin–orbit coupling, dispersion term, vibrational entropy or narrowing of the gap by vibrations.", "lab_check": {"result": "This kind missed most of the marks that were set before it was compared with measurements. Only its levels passed. The figures are HSE06's, mostly for Si, Ge and GaN, and no gate oxide or silicon nitride was checked.", "levels": "Passed in HSE06 and DD-r²SCAN, and missed in the other two. 55 of 57 were found, and missed by 0.13 eV on average (10% of the gap), and by up to 0.67. DD-r²SCAN's missed by 0.13, HISS's by 0.18 and r²SCAN's by 0.28. Differences within a host missed by 0.14 eV, which is 90% of their mean size, though those over 0.2 eV had the right sign in 93% of pairs. The only three in oxides (Ga₂O₃ and ZnO) were all about 0.4 eV too shallow (34 to 71% of their depth). HSE06's gaps of GaN and AlN are 8% too narrow, and the other hybrids' 5 to 16% too wide. Oxides' gaps may be further off.", "relaxation_energies": "Missed. 20 were too large by 0.17 eV on average (53% of the measured mean), as an offset and not a factor, and the other hybrids' were larger still. In GaN about 0.07 eV of that comes from how the measured ones are defined. Changes within a host were good to 28%, and those over 0.1 eV had the right sign in 96% of pairs. Ten phonon energies were 37% too low, largely as they leave out the ions beyond the cell.", "light": "Missed. All 16 energies were too low, by 0.45 eV on average (17%; DD-r²SCAN's missed by 12% and HISS's by 11%) and by up to 1.3 in ZnO, though changes over 0.2 eV within a host all had the right sign. Ten widths in GaN were within 11% on average, but their order was unreliable.", "cross_sections": "Missed badly. 30 of 44 got a value. The 16 that release under three times their relaxation energy were off by a median factor of 10, and by up to 10⁵. The other 14 were off by a median factor of about 6,000, and by up to 10¹⁰ or more, nearly all too low, as were all 7 at attractive centres.", "barriers": "Missed. The cross-sections' own had a value for only 11, which missed by 0.02 eV on average, or as much as their size. Of the 16 classical barriers on the curves, 8 were under 0.1 eV, and the rest were 0.12 to 2.3 eV. So a high barrier or a small cross-section here doesn't show that the real capture is slow."}, "known_error": "A random sample, of 69 levels of 25 defects, was repeated in HSE06 in a cell about twice as large, at one k-point. In gaps over 2 eV the levels moved by 0.3% of the gap on average, the relaxation energies by 1.5% of their mean and the barriers by 5% of theirs. In narrower gaps those were 1.3%, 7% and 27%, the last mostly in a few cases. Cross-sections typically moved under twofold, but at worst by over 10⁵ (in Ge). By the later, fuller set of those repeats, about one in nine distances between the minima, and one in seven Huang–Rhys factors, moved by 10% or more. Searching 26 crossings in all coordinates changed their barriers by about 20% of their mean, and lowered 5 by over 0.1 eV. In a small cell, VASP's HSE06 repeated 172 sums of the two relaxation energies to 0.3% of their mean in the wider gaps, and to 0.5% in the narrower. In one more it ended in another electronic state, and was 55% higher. A barrier that rests on an extended curve is rough. Searching 61 defects again, with three times the random moves, found a lower state at 7 of their 183 stable charges (4%).", "definitions": "Q is the mass-weighted distance along the straight line from the higher charge's minimum (x = 0) to the lower's (x = 1). A charge's relaxation energy is its energy at the other's structure above its own minimum. Its phonon energy is from the cell's curvature along Q about that minimum, and its Huang–Rhys factor counts the phonons in its relaxation. A barrier on the curves is the least classical energy at which the two states meet, with the carrier at its band's edge. Tunnelling or a crossing off the line can make a real activation energy far lower, and a repulsive centre's field adds to it. Marcus's is (released − λ)²/4λ, for the mean relaxation energy λ, where the two are within twofold. A capture is inverted if it releases more than the final charge's relaxation energy. Light's energies are vertical ones, between the level and that band's edge. They're given where they lie in the gap and both charges keep the carrier on the defect, and don't show that it glows. A width is at half height, for a Gaussian. It takes one vibration along the line for all those in the cell, and so is narrower than they would give wherever soft and stiff ones both take part. A cross-section is for direct capture by many phonons alone, into one final structure, and is the coefficient over √(3kT/m), with the density-of-states mass. It leaves out capture through excited or hydrogen-like states, other vibrations, Auger capture and light, so a real one can be far larger. The carrier is taken to be in its band, though many oxides trap holes by themselves. A host's atom between the sites, with an empty site beside it, has sometimes just swung aside by about 1 Å, with its bonds whole. A small v is a vacancy.", "band_gap_eV": {"HSE06": 2.86, "DD-r²SCAN": 3.99, "HISS": 4.05, "r²SCAN": 1.78}, "level_above_valence_band_eV": {"HSE06": 2.48, "DD-r²SCAN": 3.22, "HISS": 3.26, "r²SCAN": 1.65}, "distance_between_the_minima_u½Å": {"HSE06": 2.4, "DD-r²SCAN": 2.4, "HISS": 2.42, "r²SCAN": 2.34}, "longest_move_of_an_atom_Å": {"HSE06": 0.12, "DD-r²SCAN": 0.12, "HISS": 0.13, "r²SCAN": 0.12}, "part_of_each_relaxation_energy_from_ions_beyond_the_cell_eV": 0.28, "states": [{"charge": 0, "net_spin_μB": 1, "structure_in_HSE06": "One N lies on a 3-fold site of O, with 3 Sn at 2.10 to 2.11 Å and 1 O at 2.66 Å.", "relaxation_energy_eV": {"HSE06": 1.03, "DD-r²SCAN": 1.07, "HISS": 1.12, "r²SCAN": 0.95}, "phonon_energy_meV": {"HSE06": 32, "DD-r²SCAN": 33, "HISS": 34, "r²SCAN": 31}, "Huang_Rhys_factor": {"HSE06": 27.0, "DD-r²SCAN": 28.0, "HISS": 28.0, "r²SCAN": 25.0}}, {"charge": -1, "net_spin_μB": 0, "structure_in_HSE06": "One N lies on a 3-fold site of O, with 3 Sn at 2.00 to 2.01 Å.", "relaxation_energy_eV": {"HSE06": 1.03, "DD-r²SCAN": 1.07, "HISS": 1.11, "r²SCAN": 0.96}, "phonon_energy_meV": {"HSE06": 34, "DD-r²SCAN": 35, "HISS": 36, "r²SCAN": 34}, "Huang_Rhys_factor": {"HSE06": 25.0, "DD-r²SCAN": 26.0, "HISS": 27.0, "r²SCAN": 24.0}}], "electron_capture": {"reaction": "N_O(0) + e⁻ → N_O(-1)", "centre": "neutral", "energy_released_eV": {"HSE06": 0.38, "DD-r²SCAN": 0.77, "HISS": 0.79, "r²SCAN": 0.13}, "barrier_on_the_curves_eV": {"DD-r²SCAN": 0.02, "HISS": 0.02}, "Marcus's_barrier_eV": {"HSE06": 0.1, "DD-r²SCAN": 0.02, "HISS": 0.02, "r²SCAN": 0.18}, "absorbed_light_that_frees_the_carrier_eV": {"HSE06": 1.41, "DD-r²SCAN": 1.85, "HISS": 1.91, "r²SCAN": 1.08}, "doubts_on_the_cross_section": "The coupling along the line is very weak, as it is where symmetry forbids it, so other vibrations, or a band just past the edge, may carry the capture. With the coupling at N_O(0) instead, HSE06 gives 1.8e-22 cm².", "direct_multiphonon_cross_section_at_300_K_cm²": {"HSE06": 8.7e-21, "DD-r²SCAN": 2.3e-19, "HISS": 2.1e-19, "r²SCAN": 3.5e-22}, "its_range_among_the_hybrids_in_decades": 1.4, "in_HSE06": {"coupling_eV_per_u½Å": 0.0003, "coupling_taken_at": "N_O(-1)", "Sommerfeld_factor_at_300_K": 1.0, "coefficient_at_300_K_cm³_per_s": 2.1e-13, "cross_section_cm²": {"150 K": 2.9e-21, "450 K": 1.6e-20}, "its_activation_energy_near_300_K_eV": 0.04}}, "hole_capture": {"reaction": "N_O(-1) + h⁺ → N_O(0)", "centre": "attractive", "energy_released_eV": {"HSE06": 2.48, "DD-r²SCAN": 3.22, "HISS": 3.26, "r²SCAN": 1.65}, "barrier_rests_on_an_extended_curve_in": "r²SCAN", "Marcus's_barrier_eV": {"HSE06": 0.51, "DD-r²SCAN": 1.07, "HISS": 1.03, "r²SCAN": 0.12}, "emitted_light_eV": {"HSE06": 1.45, "DD-r²SCAN": 2.14, "HISS": 2.14, "r²SCAN": 0.7}, "its_width_at_0_K_eV": {"HSE06": 0.51, "DD-r²SCAN": 0.52, "HISS": 0.53, "r²SCAN": 0.49}, "doubts_on_the_cross_section": "An attractive centre often captures much faster through its hydrogen-like states.", "direct_multiphonon_cross_section_at_300_K_cm²": {"HSE06": 7.9e-19, "DD-r²SCAN": 1.2e-23, "HISS": 2.5e-23, "r²SCAN": 5.3e-15}, "its_range_among_the_hybrids_in_decades": 4.8, "in_HSE06": {"coupling_eV_per_u½Å": 0.025, "coupling_taken_at": "N_O(0)", "Sommerfeld_factor_at_300_K": 17.0, "coefficient_at_300_K_cm³_per_s": 7.8e-12, "cross_section_cm²": {"150 K": 1.8e-19, "450 K": 4.4e-18}, "its_activation_energy_near_300_K_eV": 0.09}}, "agreement_between_methods": {"the_level_lies": {"in the gap's upper half": "HSE06, DD-r²SCAN, HISS and r²SCAN"}, "the_lower_barrier_on_the_curves_is": {"the electron's": "HSE06, DD-r²SCAN and HISS", "neither, within 0.05 eV or both too high": "r²SCAN"}, "the_electron's_capture_is": {"not inverted": "HSE06, DD-r²SCAN, HISS and r²SCAN"}, "the_hole's_capture_is": {"inverted": "HSE06, DD-r²SCAN, HISS and r²SCAN"}, "range_of_λ_among_the_hybrids_as_percent_of_its_mean": 8}, "atoms_in_HSE06": {"orbital_that_takes_the_carrier": "By Löwdin's projections at x = 0.5 and one k-point, which can make like atoms differ, it has 83% on N1 (mostly p), and 1% on the half of the atoms that is furthest from the defect.", "bonds_and_near_distances_that_change_most_Å_from_0_to_-1": ["Sn1–N1 2.102 → 1.998", "Sn3–N1 2.111 → 2.011", "Sn2–N1 2.111 → 2.011", "Sn1–O2 2.030 → 2.096", "Sn3–O4 2.045 → 2.094", "O3–Sn2 2.045 → 2.094"], "columns": "atom | place at x = 0, in Å from the defect's middle | move to x = 1, in Å | moments at x = 0 and 1, in μB | Bader charges likewise", "nearest_atoms": ["N1 | 0.00 0.00 0.00 | 0.01 0.01 0.00 | 0.82 0.00 | -1.12 -1.61", "Sn1 | -1.49 -1.49 0.00 | 0.09 0.09 0.00 | 0.03 0.00 | 2.58 2.55", "Sn2 | 0.96 0.96 1.62 | -0.05 -0.05 -0.05 | 0.03 0.00 | 2.58 2.55", "Sn3 | 0.96 0.96 -1.62 | -0.05 -0.05 0.05 | 0.03 0.00 | 2.58 2.55", "O1 | 1.88 1.88 0.00 | 0.01 0.01 0.00 | 0.00 0.00 | -1.32 -1.33", "O2 | -2.92 -2.92 0.00 | 0.04 0.04 0.00 | 0.00 0.00 | -1.32 -1.31", "O3 | 1.86 1.87 3.21 | -0.02 -0.02 -0.03 | 0.00 0.00 | -1.31 -1.31", "O4 | 1.86 1.87 -3.21 | -0.02 -0.02 0.03 | 0.00 0.00 | -1.31 -1.31"]}, "curves_in_HSE06": {"columns": "x | Q in u½Å | the cell's energy in eV above its own minimum, of N_O(0) | of N_O(-1). Brackets mark a point that the curve leaves out, as one charge's electrons are changing their state there or before it, and a dash one that wasn't obtained.", "points": ["-2.01 | -4.83 | 2.585 | –", "-1.45 | -3.49 | 1.388 | (3.686)", "-0.93 | -2.24 | 0.590 | (2.531)", "-0.44 | -1.05 | 0.134 | 1.499", "0.00 | 0.00 | 0.000 | 0.752", "0.25 | 0.60 | 0.045 | 0.432", "0.50 | 1.20 | 0.182 | 0.196", "0.75 | 1.80 | 0.416 | 0.050", "1.00 | 2.40 | 0.749 | 0.000", "1.42 | 3.41 | 1.540 | 0.149", "1.84 | 4.41 | 2.613 | 0.613", "2.25 | 5.40 | (3.701) | 1.414", "2.67 | 6.41 | – | 2.615"]}, "host_crystal": {"primitive_cell_Å": ["0.0000 0.0000 3.2007", "4.7596 0.0000 0.0000", "0.0000 4.7596 0.0000"], "supercell_matrix": [[-2, 2, -1], [2, -1, -2], [-2, -2, 1]], "nearest_image_Å": 12.4, "means_over_directions_in_r²SCAN": {"optical_permittivity": 4.12, "static_permittivity": 11.2, "mean_longitudinal_optical_phonon_meV": 79}, "masses_of_one_band_and_valley_in_HSE06": {"electron": {"density_of_states": 0.23, "harmonic_mean": 0.23}, "hole": {"density_of_states": 1.4, "harmonic_mean": 1.4}}}, "run_times": ["HSE06 relaxation and search for lower electronic states in our DFT code, 3 runs (120 atoms): 18 to 21 s each on one H100.", "HSE06 in our DFT code: both charges' relaxations, the points of both curves, and the searches for lower electronic states (120 atoms): 121 s on one H100.", "HSE06 relaxation of the perfect supercell, and band edges in the primitive cell, in our DFT code (120 atoms): 16 s on one H200.", "HSE06 electron–phonon couplings with the band edges in our DFT code (120 atoms): 109 s on one H100.", "DD-r²SCAN in our DFT code: both charges' relaxations, the points of both curves, and the searches for lower electronic states (120 atoms): 164 s on one H100.", "DD-r²SCAN relaxation of the perfect supercell, and band edges in the primitive cell, in our DFT code (120 atoms): 12 s on one H200.", "HISS in our DFT code: both charges' relaxations, the points of both curves, and the searches for lower electronic states (120 atoms): 181 s on one H100.", "HISS relaxation of the perfect supercell, and band edges in the primitive cell, in our DFT code (120 atoms): 22 s on one H200.", "r²SCAN in our DFT code: both charges' relaxations, the points of both curves, and the searches for lower electronic states (120 atoms): 530 s on 32 vCPUs (AMD EPYC 9755).", "r²SCAN relaxation of the perfect supercell, and band edges in the primitive cell, in our DFT code (120 atoms): 14 s on 32 vCPUs (Intel Xeon)."]}